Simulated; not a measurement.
{"material": "amorphous Si₄₀Y₃₂B₂₈ oxide", "family": "silicate glasses and oxynitrides", "design": {"base": "B", "second": "Si", "second_percent": 40, "third": "Y", "third_percent": 32, "fourth": null, "fourth_percent": 0, "nitrogen": 0}, "nominal_atomic_percent": {"B": 10.37, "O": 62.96, "Si": 14.81, "Y": 11.85}, "method": "The learned potential PET-MAD-S 1.6 cooled 6 melts of about 99 atoms (starting temperature 3900 to 4500 K) at 110 to 120 K/ps, with its pressure corrected to DFT's, to 45% of their starting temperature, and then to 300 K in a few ps. r²SCAN+rVV10 then relaxed each glass's atoms and volume at 0 K. Springs kept the hot anions from pairing. So fast a quench leaves more disorder than a real glass has, and the composition may really crystallise or unmix. VASP then calculated the cells in r²SCAN+rVV10 at one k-point, without spin. A cell counts as relaxed if no force is over 0.15 eV/Å. A learned potential proposes how the ions follow a strain or a field, and directions in which it slides are pinned. That can leave one cell's modulus a fifth too high. The moduli are Voigt's averages, an upper bound. Neighbours are counted within 1.32 times the cation's usual distance to its three nearest anions, and their means are over the cations. The mean bond length averages each kind of bond's median. The formation energy is from the elements' crystals and molecules, whose runs had their own cutoff and k-meshes, with no correction. The electrons' responses are plain r²SCAN's. The spectrum is of independent electrons on a finer mesh, with the empty bands raised by HSE06's shift. Tauc's line is fitted where α is 30,000 to 200,000 per cm, and no gap is given where it ends well below the cells' lowest transitions. The index is at 633 nm, from ε∞ in a finite field, with that spectrum's dispersion.", "check_against_measurements": {"summary": "Against measurements on dense films and bulk glasses of oxides and oxynitrides, this method's mean error, and its root-mean-square error in a change, were: density 1% low and 5% (45 cases); Young's modulus 18% low and 21% (29 cases); index 1% high and 3% (34 cases); dielectric constant κ 3% low and 37% (76 cases); Tauc gap 13% low and 23% (31 cases, and 1 with no value). Over amorphous materials of all sorts, they were 1% high and 2% for 50 bond lengths, and 1% high and 13% for 53 coordination numbers. No formation energy or thermal conductivity was compared.", "properties": {"density": {"bar": "met", "least_change_taken_as_resolved": "12%"}, "Young's modulus": {"bar": "missed, with an error in a change of 21% (23% among films), against a bar of 11% and 64% for predicting no change", "least_change_taken_as_resolved": "26%"}, "refractive index": {"bar": "missed, with an error in a change of 4.1% among films, against a bar of 3.5% and 19% for predicting no change", "least_change_taken_as_resolved": "7%"}, "dielectric constant κ": {"bar": "missed, with an error in a change of 37% (45% among films), against a bar of 15% and 90% for predicting no change", "least_change_taken_as_resolved": "57%"}, "Tauc gap": {"bar": "missed, with an error in a change of 23%, against a bar of 9% and 39% for predicting no change", "least_change_taken_as_resolved": "26%"}, "mean bond length": {"bar": "missed, with an error in a change of 2.7% among films, against a bar of 2% and 22% for predicting no change", "least_change_taken_as_resolved": "4%"}, "mean coordination number": {"bar": "missed, with an error in a change of 13% (15% among films), against a bar of 10% and 69% for predicting no change", "least_change_taken_as_resolved": "17%"}}}, "density_g_per_cm3": {"mean": 3.294, "standard_error": 0.034, "cells": 6}, "youngs_modulus_gpa": {"mean": 75.54, "standard_error": 4.948, "cells": 6}, "refractive_index": {"mean": 1.667, "standard_error": 0.009, "cells": 4}, "static_dielectric_constant": {"mean": 7.902, "standard_error": 0.301, "cells": 4}, "tauc_gap_ev": {"mean": 6.496, "standard_error": 0.032, "cells": 4}, "mean_coordination": {"mean": 4.545, "standard_error": 0.06, "cells": 6}, "mean_bond_length_angstrom": {"mean": 1.893, "standard_error": 0.011, "cells": 6}, "formation_energy_ev_per_atom": {"mean": -3.137, "standard_error": 0.006, "cells": 6}, "reuss_lower_bound_on_youngs_modulus_gpa": 67.147, "neighbours": {"B": {"O": {"number": 3.081, "median_distance_angstrom": 1.383}}, "O": {"B": {"number": 0.511, "median_distance_angstrom": 1.383}, "Si": {"number": 0.941, "median_distance_angstrom": 1.626}, "Y": {"number": 1.222, "median_distance_angstrom": 2.311}}, "Si": {"O": {"number": 4.0, "median_distance_angstrom": 1.626}}, "Y": {"O": {"number": 6.529, "median_distance_angstrom": 2.311}}}, "spectrum": {"note": "Near and below the gap it includes the defect states that so fast a quench leaves.", "photon_energy_ev": [5.5, 6.0, 6.5, 7.0, 7.5, 8.0, 8.5, 9.0, 9.5], "epsilon_2": [0.0, 0.004, 0.035, 0.158, 0.433, 1.0, 1.596, 2.071, 2.456]}, "notes_on_the_results": {"remarks": ["HSE06's highest filled and lowest empty levels at Γ, which may be a defect's, lie 6.14, 5.74, 5.79, 5.99 eV apart in the cells. It puts the six levels on each side of the gap 1.18 eV further apart, on average, than r²SCAN does.", "Tauc's line is fitted to the cells' mean r²SCAN spectrum of independent electrons, raised by that much, where α is 30,000 to 200,000 cm⁻¹. α first reaches 10,000 cm⁻¹ at 6.65 eV and 100,000 cm⁻¹ at 7.65 eV.", "The cells' own indices are 1.687, 1.643, 1.674, 1.666, and those cells' mean density is 3.312 g/cm³."]}, "run_times": ["melt and quench on the learned potential PET-MAD-S 1.6 (with VASP's single points, to correct its pressure), 6 runs (97 to 100 atoms): 5,455 to 7,340 s each on 4 vCPUs (AMD EPYC, Intel Xeon).", "r²SCAN+rVV10 relaxation in VASP, 6 runs (97 to 100 atoms): 417 to 5,673 s each on 16 vCPUs (AMD EPYC).", "r²SCAN response to a field in VASP, 4 runs (97 to 100 atoms): 742 to 2,798 s each on 16 vCPUs (AMD EPYC, Intel Xeon).", "r²SCAN+rVV10 force constants in VASP, 4 runs (97 to 100 atoms): 457 to 810 s each on 16 vCPUs (AMD EPYC).", "r²SCAN+rVV10 elastic constants in VASP, 6 runs (97 to 100 atoms): 502 to 1,386 s each on 16 vCPUs (AMD EPYC, Intel Xeon).", "HSE06 levels in VASP, 4 runs (97 to 100 atoms): 141 to 290 s each on 16 vCPUs (AMD EPYC, Intel Xeon).", "r²SCAN optical spectrum in VASP, 4 runs (97 to 100 atoms): 523 to 843 s each on 16 vCPUs (AMD EPYC, Intel Xeon).", "r²SCAN response to a field in VASP (again, by damped steps, as the Born charges had missed their sum rule) (100 atoms): 2,861 s on 16 vCPUs (AMD EPYC)."]}